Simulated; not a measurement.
{"formula": "Y5NiCu4", "space_group": "P4/mmm", "property": "plasma frequency and Fermi velocity", "method": {"name": "r²SCAN", "program": "The DFT code and BoltzTraP2 26.3.1", "known_error": "In our tests on 28 metals, its plasma frequencies missed the measured ones by 13% in the median and were mostly too high, most of all in the magnets Fe and FeSn, at 1.7 and 2.6 times the measured."}, "notes": ["BoltzTraP2 interpolated the bands from 275 irreducible k-points. The sums over the Fermi surface are at 300 K, without spin–orbit coupling. The plasma frequency is Drude's, unscreened. All electrons are taken to have one mean free path λ, which isn't calculated. Correlations that make electrons heavier are left out."], "structure": {"cell": {"a": 3.439, "c": 17.271}, "sites": [["Y", "1a", 0, 0, 0], ["Y", "2g", 0, 0, 0.2019], ["Y", "2g", 0, 0, 0.4044], ["Ni", "1d", 0.5, 0.5, 0.5], ["Cu", "2h", 0.5, 0.5, 0.1002], ["Cu", "2h", 0.5, 0.5, 0.303]], "relaxed_in": "r²SCAN", "starting_structure": "a calculated one from the Alexandria database"}, "values": {"plasma_frequency_eV": 4.72, "rms_fermi_velocity_1e5_m_per_s": 5.3, "resistivity_times_mean_free_path_1e-16_ohm_m2": 12.1, "lowest_plasma_frequency_eV": 3.84, "highest_plasma_frequency_eV": 5.11, "resistivity_times_mean_free_path_along_best_axis_1e-16_ohm_m2": 10.4, "resistivity_times_mean_free_path_along_worst_axis_1e-16_ohm_m2": 18.4}, "ground_state": {"method": "r²SCAN", "program": "dft", "energy_above_hull_meV_per_atom": 36, "magnetic_order": "none"}, "notes_on_the_results": {"notes": ["The plasma frequency is 5.11 eV in the ab plane and 3.84 along c, with a root mean square of 4.72. On their own k-mesh, these sums have 0.62 states per eV and atom at the Fermi level.", "The resistivity times λ is 10.4 × 10⁻¹⁶ Ω m² in the ab plane and 18.4 along c, with a harmonic mean of 12.1."]}, "run_times": {"this_property": ["r²SCAN single point with band energies (10 atoms, 256 k-points, bands at 56 k-points): 29 s on 4 vCPUs (Intel Xeon).", "r²SCAN single point with band energies, 4 runs (10 atoms, 256 k-points): from 10 s (bands at 126 k-points) to 27 s (bands at 320 k-points) on 16 vCPUs, summing to 71 s.", "BoltzTraP2, band interpolation and Boltzmann transport, 3 runs (10 atoms): from 7 s (9 bands, 56 irreducible k-points) to 9 s (10 bands, 275 irreducible k-points) on 4 vCPUs (AMD EPYC), summing to 24 s.", "Together these used 22 vCPU-minutes."]}}